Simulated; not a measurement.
{"formula": "FeWO4Cl", "space_group": "P4/nmm", "property": "infrared spectrum", "method": {"name": "r²SCAN+U+rVV10 (U = 2.5 eV on Fe and 3 eV on W), from the harmonic vibrations at Γ and the Born charges, with those charges from Berry phases, and with the electronic permittivity in HSE06", "program": "dft", "known_error": "In our tests of r²SCAN on 200 measured infrared and Raman lines of 41 crystals, half of the frequencies were within 1.6% and nine in ten within 7%, soft ones worst, but no intensity was compared with a measurement; none of those tests was on a magnet."}, "notes": ["In our tests HSE06's electronic permittivity was 5% below the measured one in MnO, and 7 to 25% below PBEsol+U's in four oxides.", "By symmetry, the optical modes are 4A1g + 3B1g + B2g + 6Eg, seen in Raman spectra alone; 4A2u + 5Eu, seen in infrared spectra alone; and A1u + A2g + B1u + 2B2u, seen in neither.", "Only a few kinds of bond are examined in naming a mode's motion, so it may also stretch others.", "The magnetic order has less symmetry than the atoms, and the modes are averaged over its domains, so any splitting that it causes is left out.", "The lines are at their harmonic, transverse frequencies, and a negative one is imaginary. Stability away from Γ wasn't calculated. Intensities are areas, averaged over directions and for a mole of the formula as it's written. A relative one has the largest as 100, and is null where symmetry forbids the line. Brackets give the direction of the field that is absorbed. Only the main shares of the kinetic energy are given.", "The values leave out spin–orbit coupling.", "The remaining notes are on the crystal's structure and ground state.", "In our tests on oxides, the gap in r²SCAN with a U missed measured ones by 0.5 eV on average, and was about as often too wide as too narrow.", "r²SCAN+U+rVV10 can choose the wrong magnetic order, or give one to a crystal that really has none."], "caution": "Some of these results are doubtful; see the notes after them.", "values": {"infrared_active_lines": 9, "strongest_line_cm-1": 827, "its_intensity_km_per_mol": 4566, "total_intensity_km_per_mol": 7122, "highest_polar_longitudinal_frequency_cm-1": 994, "lines": [{"frequency_cm-1": -25, "symmetry": "A2g", "relative_intensity": null, "raman_active": false, "kinetic_energy": "O 100%"}, {"frequency_cm-1": 66, "symmetry": "B1g", "relative_intensity": null, "raman_active": true, "kinetic_energy": "W 74%, O 26%"}, {"frequency_cm-1": 83, "symmetry": "Eg", "relative_intensity": null, "raman_active": true, "kinetic_energy": "Cl 52%, W 21%, Fe 16%"}, {"frequency_cm-1": 97, "symmetry": "Eu (⊥ c)", "relative_intensity": 0, "raman_active": false, "kinetic_energy": "Cl 87%"}, {"frequency_cm-1": 97, "symmetry": "Eg", "relative_intensity": null, "raman_active": true, "kinetic_energy": "Cl 43%, O 24%, Fe 19%"}, {"frequency_cm-1": 125, "symmetry": "Eg", "relative_intensity": null, "raman_active": true, "kinetic_energy": "O 54%, W 41%"}, {"frequency_cm-1": 137, "symmetry": "A1g", "relative_intensity": null, "raman_active": true, "kinetic_energy": "Fe 80%, Cl 19%"}, {"frequency_cm-1": 159, "symmetry": "A2u (∥ c)", "relative_intensity": 4, "raman_active": false, "kinetic_energy": "Fe 68%, W 17%"}, {"frequency_cm-1": 174, "symmetry": "Eu (⊥ c)", "relative_intensity": 5, "raman_active": false, "kinetic_energy": "O 61%, Fe 32%"}, {"frequency_cm-1": 251, "symmetry": "B1u", "relative_intensity": null, "raman_active": false, "kinetic_energy": "O 100%"}, {"frequency_cm-1": 266, "symmetry": "A1u", "relative_intensity": null, "raman_active": false, "kinetic_energy": "O 100%"}, {"frequency_cm-1": 276, "symmetry": "A1g", "relative_intensity": null, "raman_active": true, "kinetic_energy": "Cl 70%, Fe 18%"}, {"frequency_cm-1": 278, "symmetry": "A2u (∥ c)", "relative_intensity": 10, "raman_active": false, "kinetic_energy": "Cl 74%"}, {"frequency_cm-1": 280, "symmetry": "Eu (⊥ c)", "relative_intensity": 4, "raman_active": false, "kinetic_energy": "O 86%"}, {"frequency_cm-1": 287, "symmetry": "Eg", "relative_intensity": null, "raman_active": true, "kinetic_energy": "O 68%, Fe 21%"}, {"frequency_cm-1": 319, "symmetry": "B1g", "relative_intensity": null, "raman_active": true, "kinetic_energy": "O 85%"}, {"frequency_cm-1": 331, "symmetry": "Eu (⊥ c)", "relative_intensity": 20, "raman_active": false, "kinetic_energy": "Fe 51%, O 43%"}, {"frequency_cm-1": 340, "symmetry": "Eg", "relative_intensity": null, "raman_active": true, "kinetic_energy": "O 54%, Fe 42%"}, {"frequency_cm-1": 346, "symmetry": "B2u", "relative_intensity": null, "raman_active": false, "kinetic_energy": "O 100%"}, {"frequency_cm-1": 367, "symmetry": "B2g", "relative_intensity": null, "raman_active": true, "kinetic_energy": "O 100%"}, {"frequency_cm-1": 389, "symmetry": "A1g", "relative_intensity": null, "raman_active": true, "kinetic_energy": "O 88%"}, {"frequency_cm-1": 399, "symmetry": "A2u (∥ c)", "relative_intensity": 0, "raman_active": false, "kinetic_energy": "O 75%"}, {"frequency_cm-1": 780, "symmetry": "B1g", "relative_intensity": null, "raman_active": true, "kinetic_energy": "O 88%", "motion": "stretches W–O"}, {"frequency_cm-1": 825, "symmetry": "Eg", "relative_intensity": null, "raman_active": true, "kinetic_energy": "O 89%", "motion": "stretches W–O"}, {"frequency_cm-1": 827, "symmetry": "Eu (⊥ c)", "relative_intensity": 100, "raman_active": false, "kinetic_energy": "O 90%", "motion": "stretches W–O"}, {"frequency_cm-1": 960, "symmetry": "A2u (∥ c)", "relative_intensity": 12, "raman_active": false, "kinetic_energy": "O 93%", "motion": "stretches W–O"}, {"frequency_cm-1": 999, "symmetry": "B2u", "relative_intensity": null, "raman_active": false, "kinetic_energy": "O 100%", "motion": "stretches W–O"}, {"frequency_cm-1": 1026, "symmetry": "A1g", "relative_intensity": null, "raman_active": true, "kinetic_energy": "O 100%", "motion": "stretches W–O"}]}, "structure": {"origin_choice": 2, "cell": {"a": 6.731, "c": 5.054}, "sites": [["Fe", "2c", 0.25, 0.25, 0.2647], ["W", "2a", 0.75, 0.25, 0], ["O", "8i", 0.25, 0.5374, 0.2076], ["Cl", "2c", 0.25, 0.25, 0.7144]], "relaxed_in": "r²SCAN+U+rVV10 (U = 2.5 eV on Fe and 3 eV on W)", "starting_structure": "a calculated one from the Materials Project"}, "ground_state": {"method": "r²SCAN+U+rVV10", "program": "dft", "energy_above_hull_meV_per_atom": 53, "magnetic_order": "antiferromagnetic"}, "notes_on_the_results": {"notes": ["The Born charges, as means over directions and each element's atoms, are 4.72 for Fe, 4.90 for W, −2.09 for O and −1.28 for Cl. A line's dipole needn't follow from the mean Born charges, since their principal values run from 3.75 to 5.48 for W, from −4.49 to −0.87 for O and from −2.53 to −0.66 for Cl.", "The lowest vibration at Γ, at 25i cm⁻¹, is too near zero to tell whether the crystal would distort.", "The remaining notes are on the crystal's structure and ground state.", "The crystal's strongest bonds, judged by their lengths, formed layers before its relaxation, and now form a three-dimensional network."]}, "run_times": {"this_property": ["r²SCAN+U+rVV10 finite-difference Γ-point phonons with their ground state (28 atoms, 32 k-points, spin-polarised): 8.0 min on 16 vCPUs (Intel Xeon).", "r²SCAN+U+rVV10 single point with Berry-phase polarisation, 15 runs (28 atoms, 4×4×4 k-mesh, spin-polarised): 28 to 99 s each on 16 vCPUs, summing to 15 min.", "HSE06 single point (28 atoms, 16 k-points, spin-polarised): 90 s on 16 vCPUs (Intel Xeon).", "HSE06 DFPT permittivity and Born charges with their ground state (28 atoms, 16 k-points, further k-points of its own for the field's response, spin-polarised): 13 min on 32 vCPUs (Intel Xeon).", "Together these used 13 vCPU-hours."]}}